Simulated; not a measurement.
{"formula": "HoBe3As3", "space_group": "R-3", "property": "refractive index and optical absorption", "method": {"name": "r²SCAN by independent particles, moved to HSE06's gap, without excitons, local fields, phonons or spin–orbit coupling", "program": "our DFT code", "known_error": "We have no test with 4f electrons held in the core, and in our tests on 54 other crystals with direct gaps over 1.2 eV, it missed the refractive index measured below the gap by 3% on average."}, "notes": ["The 4f electrons of Ho are held in the core, so every transition from or to them is missing, and the real crystal can absorb light below these onsets.", "The onsets share the error of HSE06's gap. In our tests on six semiconductors with 4f electrons in the core, HSE06's gap was narrower than the measured one, mostly an edge of absorption, by 0.35 eV on average and by up to 0.6.", "The remaining notes are on the crystal's structure and ground state.", "Ho is calculated as trivalent, with its 4f electrons held in the core, so their moment and levels are left out. Its PAW file is pslibrary's, regenerated with an added f projector that was set by agreement with VASP."], "caution": "The crystal's structure or ground state is in some doubt; see the notes after the results.", "values": {"refractive_index_at_long_wavelengths": 3.35, "electronic_permittivity": 11.2, "refractive_index_at_589_nm": 4.29, "refractive_index_at_589_nm_by_polarisation": {"across c": 4.07, "along c": 4.73}, "birefringence_at_long_wavelengths": 0.332, "birefringence_at_589_nm": 0.657, "abbe_number": null, "onset_of_direct_absorption_at_1_per_μm_eV": 1.63, "onset_above_band_gap_eV": 0.9, "onset_of_direct_absorption_at_10_per_μm_eV": 2.16, "direct_absorption_at_589_nm_per_μm": 7.8, "efficiency_of_an_ideal_solar_cell_0.5_μm_thick_by_direct_absorption_percent": 9.9}, "structure": {"cell": {"a": 6.609, "c": 19.672}, "sites": [["Ho", "6c", 0, 0, 0.1663], ["Be", "18f", 0.0007, 0.3302, 0.9579], ["As", "18f", 0.001, 0.3294, 0.4096]], "relaxed_in": "r²SCAN", "starting_structure": "a calculated one from the Alexandria database"}, "ground_state": {"method": "r²SCAN", "program": "our DFT code", "energy_above_hull_meV_per_atom": 0, "magnetic_order_without_4f_moments": "none"}, "notes_on_the_results": {"notes": ["Every transition is moved up by 0.28 eV, which makes the least direct gap 1.51 eV, as in HSE06. The band gap in HSE06 is 0.73 eV, and without phonons nothing is absorbed between the two.", "The transition across r²SCAN's least direct gap, at Γ, is weak: its Kane energy 2|p|²/m is 0.71 eV, as a mean over polarisations (1.1 across c and 0.00 along c). That is summed over the 2 transitions within about 0.03 eV of the lowest. The first transition at that point whose mean Kane energy is 1 eV or more lies 0.13 eV higher.", "Some polarisation reaches 1 per μm at 1.61 eV, and at 1.80 eV all of them do, a spread of 0.19 eV. By axis, it is first reached at 1.80 eV across c and 1.61 eV along c.", "Up to 9 eV, the mean ε₂, smoothed by 0.1 eV, has peaks of 12 at 2.5 eV, 14 at 4.2 eV and 14 at 6.2 eV.", "Light of 589 nm lies above the direct gap, so the index there is the real part of a complex one, which we haven't tested and which can change fast with the wavelength. The mean index doesn't rise from 656 nm to 486, where it is 3.99 and 3.91, so it has no Abbe number.", "Sunlight (AM1.5G) offers 59.1 mA/cm² above the band gap of 0.73 eV, of which a film 500 nm thick on a mirror, with no reflection at its front, absorbs 25.3 by direct transitions. With only the radiative loss of a perfect absorber with that gap, a film's efficiency would be 9.9%. With so indirect a gap a real film also absorbs with a phonon's help, as silicon does, and could be far more efficient.", "The remaining notes are on the crystal's structure and ground state.", "In r²SCAN, a gap as narrow as this crystal's is often half the real one, or less."]}, "run_times": {"this_property": ["Our DFT code, HSE06 single point (14 atoms, 4×4×4 k-mesh): 63 s on 16 vCPUs (Intel Xeon).", "Our DFT code, r²SCAN single point with independent-particle optics (14 atoms, 162 k-points, 81-point k-mesh for the optics, 122 bands, k·p interpolation between the k-points): 57 s on 4 vCPUs (Intel Xeon).", "Our DFT code, r²SCAN single point with independent-particle optics (14 atoms, 162 k-points, 1 k-point for the optics, 30 empty bands): 39 s on 4 vCPUs (Intel Xeon).", "Together these used 23 vCPU-minutes."]}}